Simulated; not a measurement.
{"title": "CH₃Cl(g) → CH₃* + Cl*, at the two atoms of one dimer (bare Si and bare Si) on otherwise H-covered 3C-SiC(001)-2×1", "sort": "dissociative adsorption", "process": "epitaxy on 3C-SiC from the vapour, or its doping, pretreatment or contamination", "equation": "CH₃Cl(g) → CH₃* + Cl*", "surface": "H-covered 3C-SiC(001)-2×1: rows of dimers, eight to a cell, on the face that ends in Si. Each dangling bond bears H, except at the reacting site. The site is the two atoms of one dimer (Si and Si), which are bare. What it costs to uncover a site isn't counted. In the equation, * marks a group on the surface.", "molecules": ["chloromethane"], "series": [{"series": "dissociative adsorption, as the reaction changes (crystal: 3C-SiC; face: (001)-2×1; cover of the other sites: H; at the two atoms of one dimer (bare Si and bare Si))", "what_changes": "the reaction", "here": "CH₃Cl(g) → CH₃* + Cl*"}], "method": {"slab": "The slab has 7 atomic layers, and was built at the bulk's r²SCAN+rVV10 lattice constants. Its lowest two layers are held, as is the underside's ending of H on dimers. The top's reconstruction and cover were chosen, and weren't tested against others. For this record DFT relaxed all but the 48 held atoms of the slab's 142 (Si₆₄C₄₈H₃₀), in a periodic cell of 12.31 by 12.31 Å at 90° (1.52 nm²) that is 25 Å high.", "dft": "Plane-wave PAW DFT in our DFT code, with a cutoff of 510 eV (around which the plane waves fade out), a 2×2 mesh of k-points shifted from Γ by 0.5 and 0.5 of a step, Gaussian smearing of 0.02 eV and a dipole correction. Each gas is one molecule in a box, at the same cutoff. Structures were converged on r²SCAN+rVV10's own forces, to 0.03 eV/Å unless a doubt says otherwise, by our optimiser, in which a learned potential only chooses the next point. Each energy is then a single point with a search for lower electronic states, magnetic ones included. The values in HSE06-D3(BJ), rev-vdW-DF2 and RPBE are such single points on r²SCAN+rVV10's structures, and not those methods' own minima or saddles. RPBE has no dispersion term, so can put a state that dispersion binds, as it does a large adsorbed molecule, far too high.", "search": "Paths were searched with the potential PET-MAD (PET-MAD-S 1.6, learned from r²SCAN without spin), with D3(BJ) added. From 2 choices of reacting atoms it relaxed 99 poses with the bonds half made, tried to climb from 7 of them to saddles, and drove the bonds from 10 other starts, and found 7 paths, repeats included. 2 of the lowest paths were then tried in DFT. The record gives one that runs downhill from the gas if there is one, and otherwise the lowest, preferring those without side reactions. Each saddle has a negative curvature in DFT, and was followed down on both sides. A lower path, or another reaction altogether, may exist. Any barrier between the gas and the path's start wasn't searched for in DFT.", "zero_point_terms": "They are harmonic, from the vibrations of 13 atoms at and around the reacting bonds, with all the others held. Each is for r²SCAN+rVV10's own states, and needn't suit a method whose value is between others.", "warnings": "The optimiser's points go through the program's interface for dynamics, which can warn of a trajectory's energy whenever the search jumps to an unrelated structure. A real change of electronic state at a given structure shows against its single point, and is then listed as a doubt."}, "known_errors": ["This sort of step missed our check against measurements. Against 3 measured activation energies of hydrides' and HCl's sticking on Si(001) and Ge(001), with zero-point terms added and the lowest of our mechanisms for each, r²SCAN+rVV10 was off by 0.33 eV on average (98% of their mean size), and too low in each. On the same structures the error was 0.26 eV (77%) in HSE06-D3(BJ), 0.21 eV (62%) in rev-vdW-DF2, 0.19 eV (57%) in RPBE. An apparent activation energy of sticking is only a rough measure of the saddle's energy from the gas.", "In 94 random steps of this kind, a second search with two to four times the tries found a path more than 0.1 eV lower, or one with no barrier, in 6, where barriers averaged 1.0 eV. Six slower ones hadn't ended, and neither search can find a mechanism that wasn't among its routes.", "On our structures, mostly of non-metals, VASP's single points repeated 133 of r²SCAN+rVV10's barriers to 0.008 eV on average (1% of their mean size), and 159 reaction energies to 0.012 eV (1%). A finer k-mesh moved such values by under 0.01 eV on average (under 1%), and by 0.17 eV at most.", "Energies are electronic ones, extrapolated to no smearing, with no zero-point, thermal or entropy terms and no spin–orbit coupling. They hold for this slab and coverage, and the slab's size wasn't varied for this case."], "reacting_bonds": {"site_and_mechanism": "CH₃ goes to a surface Si atom and Cl to the other", "bonds_to_form": ["C143–Si12", "Cl144–Si11"], "bonds_to_break": ["C143–Cl144"]}, "outcome": "One saddle was found on the path.", "values": [{"quantity": "barrier", "definition": "The energy of the saddle less that of the path's start.", "eV": {"r²SCAN+rVV10": 0.44, "HSE06-D3(BJ)": 0.65, "rev-vdW-DF2": 0.44, "RPBE": 0.46}, "agreement": "The slab's 3 methods with dispersion span 0.21 eV, or 48% of r²SCAN+rVV10's value.", "zero_point_term_to_add_eV": {"r²SCAN+rVV10": -0.08}}, {"quantity": "saddle's energy from the gas", "definition": "The energy of the saddle less that of the reactants apart. It's negative where the saddle lies below the gas's level.", "eV": {"r²SCAN+rVV10": -0.29, "HSE06-D3(BJ)": -0.2, "rev-vdW-DF2": -0.21, "RPBE": 0.39}, "agreement": "The slab's 3 methods with dispersion agree on the sign, and span 0.09 eV, or 31% of r²SCAN+rVV10's value. RPBE, without dispersion, has the opposite sign to r²SCAN+rVV10.", "zero_point_term_to_add_eV": {"r²SCAN+rVV10": -0.03}}, {"quantity": "reverse barrier", "definition": "The energy of the saddle less that of the path's end.", "eV": {"r²SCAN+rVV10": 4.35, "HSE06-D3(BJ)": 4.6, "rev-vdW-DF2": 3.99, "RPBE": 3.87}, "agreement": "The slab's 3 methods with dispersion span 0.61 eV, or 14% of r²SCAN+rVV10's value.", "zero_point_term_to_add_eV": {"r²SCAN+rVV10": -0.09}}, {"quantity": "adsorption energy", "definition": "The energy of the path's start less that of the reactants apart. It's negative where the gas binds, before it reacts. Only places near the reacting sites were searched.", "eV": {"r²SCAN+rVV10": -0.73, "HSE06-D3(BJ)": -0.85, "rev-vdW-DF2": -0.65, "RPBE": -0.07}, "agreement": "The slab's 3 methods with dispersion agree on the sign, and span 0.20 eV, or 27% of r²SCAN+rVV10's value. RPBE, without dispersion, has the same sign as r²SCAN+rVV10.", "zero_point_term_to_add_eV": {"r²SCAN+rVV10": 0.05}}, {"quantity": "reaction energy", "definition": "The energy of the path's end less that of the reactants apart. It's negative where the step releases energy. The product is the minimum in which this path ends, and may not be the lowest.", "eV": {"r²SCAN+rVV10": -4.64, "HSE06-D3(BJ)": -4.8, "rev-vdW-DF2": -4.2, "RPBE": -3.49}, "agreement": "The slab's 3 methods with dispersion agree on the sign, and span 0.60 eV, or 13% of r²SCAN+rVV10's value. RPBE, without dispersion, has the same sign as r²SCAN+rVV10.", "zero_point_term_to_add_eV": {"r²SCAN+rVV10": 0.07}}], "rate_constants": {"about": "log₁₀ of rates in s⁻¹ over one saddle at one site, by harmonic transition-state theory. Each takes its method's energies, and r²SCAN+rVV10's quantum vibrations of the atoms that the zero-point terms cover, with those under 50 cm⁻¹ raised to that. The spread is that of the methods with dispersion. It isn't the whole error, since tunnelling, other paths, anharmonic motion and the other atoms' entropy are left out. None is given where a barrier is too low for the theory, or from a molecule that the method binds by under 3kT. They haven't been checked against measurements, and aren't rates of growth or etching.", "tables": [{"of": "From the gas over the saddle. It's for a free site and an ideal gas at 1 Torr, and holds while adsorbed molecules mostly desorb again. None is given where they would mostly fill the site.", "rates": [{"celsius": 1100, "log10_per_second": {"r²SCAN+rVV10": 4.2, "HSE06-D3(BJ)": 3.9, "rev-vdW-DF2": 3.9, "RPBE": 1.7}, "spread_in_decades": 0.3}, {"celsius": 1350, "log10_per_second": {"r²SCAN+rVV10": 4.2, "HSE06-D3(BJ)": 3.9, "rev-vdW-DF2": 3.9, "RPBE": 2.1}, "spread_in_decades": 0.3}, {"celsius": 1600, "log10_per_second": {"r²SCAN+rVV10": 4.2, "HSE06-D3(BJ)": 3.9, "rev-vdW-DF2": 4.0, "RPBE": 2.4}, "spread_in_decades": 0.3}]}, {"of": "From the path's start over the saddle. The molecule can desorb instead, so this doesn't rank gases by how readily they react.", "rates": [{"celsius": 1100, "log10_per_second": {"r²SCAN+rVV10": 12.2, "HSE06-D3(BJ)": 11.4, "rev-vdW-DF2": 12.1, "RPBE": null}, "spread_in_decades": 0.8}, {"celsius": 1350, "log10_per_second": {"r²SCAN+rVV10": 12.4, "HSE06-D3(BJ)": 11.7, "rev-vdW-DF2": 12.4, "RPBE": null}, "spread_in_decades": 0.7}, {"celsius": 1600, "log10_per_second": {"r²SCAN+rVV10": 12.6, "HSE06-D3(BJ)": 12.0, "rev-vdW-DF2": 12.6, "RPBE": null}, "spread_in_decades": 0.6}]}, {"of": "Backwards from the path's end over the saddle.", "rates": [{"celsius": 1100, "log10_per_second": {"r²SCAN+rVV10": -1.0, "HSE06-D3(BJ)": -1.9, "rev-vdW-DF2": 0.3, "RPBE": 0.8}, "spread_in_decades": 2.2}, {"celsius": 1350, "log10_per_second": {"r²SCAN+rVV10": 1.5, "HSE06-D3(BJ)": 0.7, "rev-vdW-DF2": 2.6, "RPBE": 3.0}, "spread_in_decades": 1.9}, {"celsius": 1600, "log10_per_second": {"r²SCAN+rVV10": 3.3, "HSE06-D3(BJ)": 2.6, "rev-vdW-DF2": 4.3, "RPBE": 4.6}, "spread_in_decades": 1.7}]}]}, "notes": ["Where two minima follow each other on the path, the saddle between them wasn't located. They can differ in conformation or in bonding.", "HSE06-D3(BJ)'s values are less sure, since the program warned of the surface before the step (dispersion reference change)."], "states": {"about": "All of these are r²SCAN+rVV10's, unless a key names another method. An atom's number is its place in the cell, and a bonded neighbour is any atom within about 1.3 times the sum of the covalent radii, which at a saddle can be a mere contact. Energies count from the surface before the step, with any arriving gas far away. An imaginary wavenumber is from DFT's curvature along a direction that the optimiser's model gave, so its size is a lower limit. Stiff vibrations are the harmonic ones above 1300 cm⁻¹, of the atoms around the reacting bonds alone. Bader's charges are left out where their basins were doubtful, and on a slab with covalent bonds between like atoms, where their signs can mislead. Löwdin's are on another scale, and are too positive by the electrons that their orbitals miss, as their mean shows. Atoms' moments are Hirshfeld's. A slab's gap and edges are those of the whole thin slab at its k-points, surface states and underside included, so they aren't the material's own. Those points omit Γ, so they can overstate even the slab's gap, and serve only to compare states. Where a molecule has no bound empty level, its LUMO is a state of its box. The dipole is the whole cell's, and is positive where its positive end is on top.", "in_order": [{"state": "the surface before the step", "is": "a minimum", "bonded_neighbours_Å": {"Si11": "C23 1.99, C27 1.99, Si12 2.37", "Si12": "C24 1.83, C28 1.83, Si11 2.37"}, "loewdin_charges_e": {"Si11": 0.19, "Si12": 0.81, "mean of all atoms": 0.04}, "gap_eV": {"r²SCAN+rVV10": 1.06, "HSE06-D3(BJ)": 1.6}, "band_edges_from_the_vacuum_eV": {"r²SCAN+rVV10": {"highest_filled": -4.86, "lowest_empty": -3.8}, "HSE06-D3(BJ)": {"highest_filled": -5.11, "lowest_empty": -3.51}}, "dipole_e_Å": 0.04}, {"state": "the arriving gas", "is": "a molecule of CH₃Cl", "lengths_Å": {"C143–Cl144": 1.78}, "stiff_vibrations_per_cm": [1375, 1478, 1480, 3068, 3167, 3170], "bonded_neighbours_Å": {"C143": "H145 1.09, H147 1.09, H146 1.09, Cl144 1.78", "Cl144": "C143 1.78"}, "loewdin_charges_e": {"C143": -0.39, "Cl144": -0.08, "mean of all atoms": 0.04}, "homo_lumo_gap_eV": {"r²SCAN+rVV10": 7.02, "HSE06-D3(BJ)": 7.53}}, {"state": "the path's start", "is": "a minimum", "energy_eV": -0.73, "lengths_Å": {"C143–Si12": 3.59, "Cl144–Si11": 2.46, "C143–Cl144": 1.81}, "stiff_vibrations_per_cm": [1362, 1453, 1469, 2950, 3129, 3190], "bonded_neighbours_Å": {"Si11": "C23 1.85, C27 1.85, Si12 2.38, Cl144 2.46", "Si12": "C28 1.97, C24 1.97, Si11 2.38", "C143": "H147 1.09, H145 1.09, H146 1.10, Cl144 1.81", "Cl144": "C143 1.81, Si11 2.46"}, "loewdin_charges_e": {"Si11": 0.76, "Si12": 0.13, "C143": -0.39, "Cl144": 0.14, "mean of all atoms": 0.04}, "gap_eV": {"r²SCAN+rVV10": 1.61, "HSE06-D3(BJ)": 2.1}, "dipole_e_Å": 0.61}, {"state": "intermediate 1", "is": "a minimum", "energy_eV": -0.72, "lengths_Å": {"C143–Si12": 3.53, "Cl144–Si11": 2.45, "C143–Cl144": 1.81}}, {"state": "the saddle", "is": "a saddle", "energy_eV": -0.29, "lengths_Å": {"C143–Si12": 3.62, "Cl144–Si11": 2.18, "C143–Cl144": 2.13}, "angles_deg": {"Cl144–C143–Si12": 75, "C143–Cl144–Si11": 110}, "imaginary_wavenumber_per_cm": 615, "stiff_vibrations_per_cm": [1404, 1409, 3093, 3259, 3265], "bonded_neighbours_Å": {"Si11": "C23 1.86, C27 1.86, Cl144 2.18, Si12 2.38", "Si12": "C28 1.94, C24 1.94, Si11 2.38", "C143": "H146 1.08, H145 1.08, H147 1.08, Cl144 2.13", "Cl144": "C143 2.13, Si11 2.18"}, "loewdin_charges_e": {"Si11": 0.76, "Si12": 0.23, "C143": -0.39, "Cl144": 0.02, "mean of all atoms": 0.04}, "moments_muB": {"cell": 0.0, "C143": 0.23, "Si12": -0.2}, "gap_eV": {"r²SCAN+rVV10": 0.28, "HSE06-D3(BJ)": 0.57}, "dipole_e_Å": 0.54}, {"state": "the path's end", "is": "a minimum", "energy_eV": -4.64, "lengths_Å": {"C143–Si12": 1.88, "Cl144–Si11": 2.08, "C143–Cl144": 3.67}, "stiff_vibrations_per_cm": [1442, 1460, 3033, 3111, 3127], "bonded_neighbours_Å": {"Si11": "C23 1.87, C27 1.87, Cl144 2.08, Si12 2.35", "Si12": "C143 1.88, C28 1.89, C24 1.89, Si11 2.35", "C143": "H146 1.09, H145 1.09, H147 1.09, Si12 1.88", "Cl144": "Si11 2.08"}, "loewdin_charges_e": {"Si11": 0.81, "Si12": 0.82, "C143": -0.75, "Cl144": -0.24, "mean of all atoms": 0.04}, "gap_eV": {"r²SCAN+rVV10": 2.5, "HSE06-D3(BJ)": 3.05}, "dipole_e_Å": 0.1}]}, "structures": {"about": "Positions in Å of the reacting groups and the atoms that hold them, with the vacuum along +z. The slab is periodic in its plane, so two bonded atoms may be printed a cell apart. The minima and saddles are r²SCAN+rVV10's.", "the path's start": "Si11 6.71 6.15 13.63; Si12 9.07 6.16 13.96; C23 6.17 4.60 12.78; C24 9.22 4.60 12.75; C27 6.17 7.70 12.78; C28 9.22 7.71 12.75; C143 7.17 5.84 16.99; Cl144 5.76 6.12 15.89; H145 7.03 4.85 17.42; H146 8.07 5.91 16.37; H147 7.12 6.63 17.74", "the saddle": "Si11 6.63 6.16 13.70; Si12 9.01 6.16 13.90; C23 6.17 4.61 12.78; C24 9.22 4.61 12.75; C27 6.17 7.71 12.78; C28 9.22 7.70 12.75; C143 7.39 6.13 17.14; Cl144 5.80 6.16 15.72; H145 7.90 5.20 16.94; H146 7.95 7.03 16.92; H147 6.74 6.16 18.01", "the path's end": "Si11 6.56 6.16 13.76; Si12 8.90 6.16 13.82; C23 6.16 4.61 12.78; C24 9.23 4.61 12.77; C27 6.16 7.70 12.78; C28 9.23 7.70 12.77; C143 9.52 6.16 15.59; Cl144 5.86 6.16 15.72; H145 10.11 5.27 15.82; H146 10.14 7.03 15.81; H147 8.66 6.18 16.26"}, "run_times": ["relaxations with the learned potential PET-MAD and D3(BJ) (142 atoms): 204 s on 8 vCPUs (AMD EPYC).", "search for the step's paths with the learned potential PET-MAD and D3(BJ) (147 atoms): 4,126 s on 16 vCPUs (AMD EPYC).", "r²SCAN+rVV10 relaxation in our DFT code, with the learned potential PET-MAD choosing the steps, 4 runs (142 to 147 atoms): 76 to 359 s each on 16 vCPUs (AMD EPYC, Intel Xeon).", "r²SCAN+rVV10 single point in our DFT code, with a search for lower electronic states, 13 runs (142 to 147 atoms): 118 to 997 s each on 16 vCPUs (AMD EPYC, AMD EPYC 9755, Intel Xeon, Intel Xeon 6975P-C, Intel Xeon Platinum 8488C).", "r²SCAN+rVV10 relaxation of a molecule in our DFT code, with the learned potential PET-MAD choosing the steps (5 atoms): 29 s on 8 vCPUs (Intel Xeon).", "r²SCAN+rVV10 single point of a molecule in our DFT code, with a search for lower electronic states (5 atoms): 42 s on 8 vCPUs (Intel Xeon).", "r²SCAN+rVV10 search for saddles and their ends in our DFT code, with the learned potential PET-MAD choosing the steps, 2 runs (147 atoms): 3,288 to 45,693 s each on 16 vCPUs (Intel Xeon).", "rev-vdW-DF2 single point of a molecule in our DFT code, with a search for lower electronic states (5 atoms): 24 s on 8 vCPUs (AMD EPYC 9755).", "RPBE single point of a molecule in our DFT code, with a search for lower electronic states (5 atoms): 28 s on 8 vCPUs (AMD EPYC 9755).", "HSE06-D3(BJ) single point of a molecule in our DFT code, with a search for lower electronic states (5 atoms): 18 s on 8 vCPUs (AMD EPYC 9755).", "rev-vdW-DF2 single point in our DFT code, with a search for lower electronic states (142 atoms): 104 s on 16 vCPUs (AMD EPYC).", "RPBE single point in our DFT code, with a search for lower electronic states (142 atoms): 100 s on 16 vCPUs (AMD EPYC).", "HSE06-D3(BJ) single point in our DFT code, with a search for lower electronic states (142 atoms): 22 s on one H100.", "rev-vdW-DF2 single points on 3 structures in our DFT code, with a search for lower electronic states (147 atoms): 1,035 s on 16 vCPUs (Intel Xeon).", "RPBE single points on 3 structures in our DFT code, with a search for lower electronic states (147 atoms): 400 s on 16 vCPUs (AMD EPYC 9755).", "HSE06-D3(BJ) single points on 3 structures in our DFT code, with a search for lower electronic states (147 atoms): 61 s on one H100.", "r²SCAN+rVV10 force constants by finite differences in our DFT code, 4 runs (142 to 147 atoms): 670 to 16,026 s each on 16 vCPUs (AMD EPYC, Intel Xeon, Intel Xeon 6975P-C).", "r²SCAN+rVV10 force constants by finite differences in our DFT code (5 atoms): 126 s on 8 vCPUs (AMD EPYC 9755)."]}